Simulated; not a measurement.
{"material": "amorphous Ta₅₅Ga₂₇Pb₁₈ oxide", "family": "optical oxide films and glasses", "design": {"base": "Ta", "second": "Pb", "second_percent": 18, "third": "Ga", "third_percent": 27, "fourth": null, "fourth_percent": 0}, "nominal_atomic_percent": {"Ga": 9.12, "O": 66.22, "Pb": 6.08, "Ta": 18.58}, "method": "One cell of this glass, which learned potentials quenched from the melt and DFT then relaxed. One cell's values scatter about the glass's. Springs kept the hot anions from pairing. So fast a quench leaves more disorder than a real glass has, and the composition may really crystallise or unmix. VASP then calculated the cells in r²SCAN+rVV10 at one k-point, without spin. A cell counts as relaxed if no force is over 0.15 eV/Å. A learned potential proposes how the ions follow a strain or a field, and directions in which it slides are pinned. That can leave one cell's modulus a fifth too high. The moduli are Voigt's averages, an upper bound. Neighbours are counted within 1.32 times the cation's usual distance to its three nearest anions, and their means are over the cations. The mean bond length averages each kind of bond's median. The formation energy is from the elements' crystals and molecules, whose runs had their own cutoff and k-meshes, with no correction. The electrons' responses are plain r²SCAN's. The spectrum is of independent electrons on a finer mesh, with the empty bands raised by HSE06's shift. Tauc's line is fitted where α is 30,000 to 200,000 per cm, and no gap is given where it ends well below the cells' lowest transitions. The index is at 633 nm, from ε∞ in a finite field, with that spectrum's dispersion.", "check_against_measurements": {"summary": "Against measurements on dense films and bulk glasses of oxides and oxynitrides, this method's mean error, and its root-mean-square error in a change, were: density 1% low and 5% (45 cases); Young's modulus 18% low and 21% (29 cases); index 1% high and 3% (34 cases); dielectric constant κ 3% low and 37% (76 cases); Tauc gap 13% low and 23% (31 cases, and 1 with no value). Over amorphous materials of all sorts, they were 1% high and 2% for 50 bond lengths, and 1% high and 13% for 53 coordination numbers. No formation energy or thermal conductivity was compared.", "properties": {"density": {"bar": "met", "least_change_taken_as_resolved": "12%"}, "Young's modulus": {"bar": "missed, with an error in a change of 21% (23% among films), against a bar of 11% and 64% for predicting no change", "least_change_taken_as_resolved": "26%"}, "refractive index": {"bar": "missed, with an error in a change of 4.1% among films, against a bar of 3.5% and 19% for predicting no change", "least_change_taken_as_resolved": "7%"}, "dielectric constant κ": {"bar": "missed, with an error in a change of 37% (45% among films), against a bar of 15% and 90% for predicting no change", "least_change_taken_as_resolved": "57%"}, "Tauc gap": {"bar": "missed, with an error in a change of 23%, against a bar of 9% and 39% for predicting no change", "least_change_taken_as_resolved": "26%"}, "mean bond length": {"bar": "missed, with an error in a change of 2.7% among films, against a bar of 2% and 22% for predicting no change", "least_change_taken_as_resolved": "4%"}, "mean coordination number": {"bar": "missed, with an error in a change of 13% (15% among films), against a bar of 10% and 69% for predicting no change", "least_change_taken_as_resolved": "17%"}}}, "atoms_in_the_cell": {"Ga": 9, "O": 67, "Pb": 6, "Ta": 19}, "density_g_per_cm3": 7.832, "youngs_modulus_gpa": 103.326, "mean_coordination": 5.794, "mean_bond_length_angstrom": 2.085, "formation_energy_ev_per_atom": -2.623, "static_dielectric_constant": 17.115, "refractive_index": 2.152, "tauc_gap_ev": 4.028, "bulk_modulus_gpa": 91.618, "shear_modulus_gpa": 39.376, "electronic_dielectric_constant": 4.435, "hse06_gap_between_levels_at_gamma_ev": 4.118, "failures": [], "structure_from_the_learned_potential": {"cubic_cell_side_angstrom": 11.256, "positions_angstrom": {"Ga": [[9.749, 6.239, 1.485], [10.851, 4.407, 5.768], [4.081, 6.912, 2.375], [6.647, 6.817, 9.098], [3.921, 1.647, 1.748], [3.31, 1.85, 9.703], [0.057, 6.951, 7.827], [8.059, 5.057, 6.947], [8.295, 5.555, 3.785]], "O": [[7.521, 8.415, 9.536], [7.853, 11.067, 0.54], [1.052, 9.78, 9.872], [2.632, 0.406, 2.241], [11.004, 10.652, 2.73], [1.176, 0.451, 4.686], [3.862, 5.185, 9.947], [4.799, 10.541, 6.383], [5.834, 2.729, 8.465], [0.918, 0.108, 7.457], [5.084, 5.407, 1.755], [10.57, 0.547, 11.161], [1.526, 9.16, 1.454], [0.753, 8.642, 4.287], [10.524, 7.749, 9.347], [0.676, 3.887, 9.863], [4.356, 5.154, 4.505], [9.288, 3.467, 10.198], [3.139, 9.712, 4.133], [0.343, 2.995, 6.878], [5.773, 6.788, 10.854], [0.052, 6.694, 0.731], [5.034, 6.636, 8.15], [9.08, 4.922, 5.378], [10.685, 5.2, 7.665], [6.047, 10.46, 3.893], [3.636, 7.591, 5.603], [4.306, 2.048, 6.006], [1.524, 7.512, 6.969], [4.209, 3.036, 2.947], [8.084, 6.663, 7.882], [6.603, 5.821, 4.538], [3.443, 7.365, 0.757], [3.306, 3.166, 8.454], [6.772, 3.315, 0.102], [3.585, 2.468, 0.139], [5.142, 8.011, 3.326], [0.776, 5.628, 5.117], [5.711, 9.329, 0.917], [1.876, 7.306, 9.971], [7.314, 4.659, 2.382], [0.949, 2.801, 1.814], [5.57, 0.84, 1.734], [10.241, 9.23, 0.481], [6.026, 8.038, 5.899], [7.76, 1.136, 9.265], [4.211, 8.818, 9.518], [1.616, 1.25, 9.83], [2.536, 6.659, 3.317], [9.702, 0.598, 6.064], [8.011, 9.901, 7.294], [10.289, 1.535, 8.502], [8.547, 3.549, 7.876], [7.081, 1.004, 6.709], [4.214, 0.538, 8.752], [10.011, 7.953, 6.767], [9.956, 4.586, 2.387], [10.867, 2.827, 4.542], [6.211, 4.849, 6.87], [6.648, 4.907, 9.55], [6.627, 3.005, 4.395], [9.443, 1.499, 2.191], [8.38, 10.102, 2.708], [9.802, 10.331, 8.816], [3.706, 5.066, 6.82], [8.286, 6.037, 0.389], [9.169, 7.006, 3.086]], "Pb": [[9.634, 8.845, 4.432], [7.712, 1.107, 4.418], [2.71, 9.468, 7.838], [2.075, 4.334, 0.4], [6.044, 10.13, 10.033], [2.848, 3.551, 5.151]], "Ta": [[7.486, 3.025, 9.602], [5.663, 4.216, 3.423], [1.644, 10.344, 3.055], [5.206, 6.299, 5.964], [8.661, 0.358, 7.759], [9.623, 10.858, 1.339], [10.623, 2.875, 2.655], [1.788, 7.217, 4.942], [0.193, 0.179, 9.561], [0.254, 1.16, 6.102], [6.625, 5.239, 0.466], [9.03, 8.494, 8.307], [3.774, 7.133, 10.236], [10.573, 3.522, 8.761], [6.561, 10.538, 1.932], [4.679, 4.435, 8.344], [4.901, 9.197, 4.773], [0.637, 8.333, 11.237], [5.17, 0.985, 7.147]]}}, "structure_relaxed_by_dft": {"cubic_cell_side_angstrom": 11.06, "positions_angstrom": {"Ga": [[9.63, 6.236, 1.43], [10.788, 4.393, 5.677], [4.193, 7.434, 1.888], [6.542, 6.755, 8.897], [3.838, 1.496, 1.624], [2.885, 1.811, 9.443], [0.39, 6.785, 7.928], [8.059, 4.949, 6.874], [8.194, 5.466, 3.666]], "O": [[7.349, 8.333, 9.407], [7.56, 10.257, 0.646], [1.179, 9.779, 9.891], [2.486, 0.47, 2.302], [10.686, 10.45, 2.856], [1.121, 0.447, 4.752], [3.725, 4.901, 9.619], [4.714, 10.342, 6.54], [5.85, 2.593, 8.382], [0.887, 0.024, 7.434], [5.022, 5.664, 1.654], [10.279, 0.453, 11.058], [1.566, 9.082, 1.557], [0.723, 8.449, 4.216], [10.42, 7.63, 9.456], [0.762, 4.366, 9.824], [4.161, 5.121, 4.349], [9.385, 3.201, 10.16], [3.08, 9.644, 4.266], [0.538, 2.946, 6.797], [5.507, 6.665, 10.536], [0.253, 6.488, 0.818], [4.948, 6.442, 7.941], [9.008, 4.94, 5.286], [10.678, 5.088, 7.542], [5.859, 10.565, 4.073], [3.706, 7.483, 5.401], [4.355, 1.83, 5.651], [1.629, 7.122, 6.617], [4.127, 3.046, 2.602], [8.044, 6.548, 7.785], [6.475, 5.848, 4.362], [2.951, 7.299, 0.387], [3.491, 2.736, 7.943], [6.707, 3.269, 0.132], [3.349, 2.312, 0.045], [5.34, 8.357, 3.185], [0.919, 5.35, 4.644], [5.207, 8.881, 0.886], [1.742, 7.114, 9.331], [7.158, 4.656, 2.238], [0.815, 2.747, 1.799], [5.381, 0.485, 1.656], [10.194, 8.934, 0.682], [6.012, 7.915, 5.873], [7.685, 1.026, 9.259], [4.136, 8.591, 9.113], [1.014, 1.869, 9.391], [2.779, 6.964, 3.024], [9.439, 0.404, 5.876], [7.972, 9.563, 7.127], [10.022, 1.429, 8.118], [8.582, 3.517, 7.873], [6.822, 0.936, 6.72], [3.713, 0.356, 8.642], [10.118, 7.825, 6.857], [9.688, 4.539, 2.396], [10.541, 2.714, 4.54], [6.22, 4.707, 6.702], [6.582, 4.805, 9.354], [6.418, 3.146, 4.262], [9.11, 1.426, 2.105], [8.089, 9.927, 2.927], [9.599, 10.14, 8.817], [3.706, 4.85, 6.639], [8.184, 6.065, 0.273], [8.988, 6.992, 2.993]], "Pb": [[9.431, 8.711, 4.569], [7.473, 1.195, 4.32], [2.599, 9.396, 7.549], [2.101, 4.366, 0.69], [5.824, 9.993, 9.986], [2.767, 3.321, 5.015]], "Ta": [[7.582, 2.903, 9.529], [5.446, 4.283, 3.214], [1.554, 10.187, 3.159], [5.163, 6.164, 5.783], [8.401, 0.266, 7.571], [9.342, 10.504, 1.422], [10.294, 2.785, 2.639], [1.862, 7.025, 4.668], [0.052, 0.154, 9.428], [0.124, 1.138, 6.126], [6.54, 5.221, 0.401], [9.001, 8.269, 8.31], [3.641, 6.915, 9.712], [10.722, 3.428, 8.749], [6.214, 9.94, 2.156], [4.744, 4.269, 8.128], [4.84, 9.188, 4.968], [0.843, 8.125, 0.054], [4.882, 1.148, 7.219]]}}, "run_times": ["melt and quench on the learned potential PET-MAD-S 1.6 (with VASP's single points, to correct its pressure), 6 runs (100 to 103 atoms): 8,843 to 15,192 s each on 4 vCPUs (AMD EPYC).", "r²SCAN+rVV10 relaxation in VASP, 6 runs (100 to 103 atoms): 902 to 3,559 s each on 16 vCPUs (AMD EPYC, Intel Xeon).", "r²SCAN response to a field in VASP, 4 runs (100 to 101 atoms): 1,763 to 3,384 s each on 16 vCPUs (AMD EPYC, Intel Xeon).", "r²SCAN response to a field in VASP (again, by damped steps, as the Born charges had missed their sum rule), 3 runs (100 to 101 atoms): 2,104 to 4,771 s each on 16 vCPUs (AMD EPYC, Intel Xeon).", "r²SCAN+rVV10 force constants in VASP, 4 runs (100 to 101 atoms): 907 to 1,405 s each on 16 vCPUs (AMD EPYC, Intel Xeon).", "r²SCAN+rVV10 elastic constants in VASP, 6 runs (100 to 103 atoms): 1,629 to 2,357 s each on 16 vCPUs (AMD EPYC, Intel Xeon).", "HSE06 levels in VASP, 4 runs (100 to 101 atoms): 364 to 444 s each on 16 vCPUs (AMD EPYC, Intel Xeon).", "r²SCAN optical spectrum in VASP, 4 runs (100 to 101 atoms): 702 to 1,123 s each on 16 vCPUs (AMD EPYC, Intel Xeon)."]}